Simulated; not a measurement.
{"formula": "K5BiO5", "space_group": "C2", "property": "Bader charges", "method": {"name": "r²SCAN, with Bader's analysis of the density", "program": "our DFT code", "known_error": "In our tests on over 100 crystals, our DFT code's and VASP's mean charges of an element differed by 0.01 e in the median, and by about 0.3 e at most, in perchlorates, where our DFT code's match a calculation with all the electrons."}, "notes": ["A Bader charge is not an oxidation state: in a salt it's usually smaller, and in an alloy it also counts how the atoms share the space.", "Our own script averages the atoms' charges, and gives any maximum of the density on a bond between two like atoms of a non-metal or metalloid to those atoms.", "The values leave out spin–orbit coupling.", "The remaining notes are on the crystal's structure and ground state.", "The gap in r²SCAN is typically 20 to 30% too narrow, by our tests."], "caution": "The crystal's structure or ground state is in some doubt; see the notes after the results.", "values": {"mean_charges_e": {"K": 0.82, "Bi": 2.34, "O": -1.28}, "mean_basin_volumes_Å3": {"K": 20.6, "Bi": 15.7, "O": 18.3}}, "structure": {"cell": {"a": 11.813, "b": 5.454, "c": 7.198, "beta": 110.29}, "sites": [["K", "2a", 0, 0, 0], ["K", "4c", 0.1676, 0.5079, 0.3404], ["K", "4c", 0.195, 0.5141, 0.8088], ["Bi", "2b", 0, 0.0523, 0.5], ["O", "2b", 0, 0.4271, 0.5], ["O", "4c", 0.1301, 0.9933, 0.3653], ["O", "4c", 0.1391, 1.0018, 0.7824]], "relaxed_in": "r²SCAN", "starting_structure": "a calculated one from the Open Quantum Materials Database"}, "ground_state": {"method": "r²SCAN", "program": "our DFT code", "energy_above_hull_meV_per_atom": 41, "magnetic_order": "none"}, "notes_on_the_results": {"notes": ["The basins leave out 3% of the cell, where the density is under 0.001 electrons per bohr³.", "The remaining notes are on the crystal's structure and ground state.", "The crystal lies 41 meV per atom above another structure of this formula, one built by analogy with a form of Na₅NbO₅, in space group C2/c."]}, "run_times": {"this_property": ["Our DFT code, r²SCAN single point with Bader charges (11 atoms, 240 k-points): 52 s on 4 vCPUs (Intel Xeon)."]}}